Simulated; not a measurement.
{"formula": "BaCa8Rh2", "space_group": "C2/m", "property": "electric field gradients and quadrupole couplings", "method": {"name": "r²SCAN", "program": "dft", "known_error": "In our tests on 74 crystals, none a known magnet or with a U, 83 quadrupole couplings lay typically 10% from the measured ones, but small ones can be far off, and in four salts with nearly degenerate d orbitals Fe's Mössbauer splittings were mostly 1.6 to 3 times too large."}, "notes": ["The gradients are those of the magnetic state, whose order, uneven filling of the orbitals or slight distortion can give a site a gradient or an asymmetry that the structure's symmetry forbids.", "The remaining notes are on the crystal's structure and ground state.", "r²SCAN can give a metal moments that are too large, or that the real one lacks, and can choose the wrong order."], "caution": "Some of these results are doubtful; see the notes after them.", "structure": {"cell": {"a": 17.602, "b": 7.532, "c": 6.257, "beta": 94.89}, "sites": [["Ba", "2a", 0, 0, 0], ["Ca", "4i", 0.2199, 0, 0.8991], ["Ca", "4i", 0.4164, 0, 0.1733], ["Ca", "8j", 0.149, 0.2457, 0.3998], ["Rh", "4i", 0.2705, 0, 0.3456]], "relaxed_in": "r²SCAN", "starting_structure": "a calculated one from the Alexandria database"}, "values": {"sites": null}, "ground_state": {"method": "r²SCAN", "program": "dft", "energy_above_hull_meV_per_atom": 100, "magnetic_order": "ferromagnetic"}, "notes_on_the_results": {"notes": ["The gradients are for atoms at rest. Vzz is the tensor's principal value of largest size, in 10²¹ V/m², and η its asymmetry. C_Q is the size of eQVzz/h, for ¹³⁷Ba, which has spin 3/2 and Q = +236 mb (Stone, IAEA, INDC(NDS)-0833, 2021). A site's number counts its element's sites in the structure's order. None is given as a value, since a gradient at Ba didn't settle.", "The gradient at Ba didn't settle, since its Vzz of about +4.10 changes by 1.10 on a coarser mesh of k-points.", "Vzz at other sites: Ca1 −2.39, Ca2 −2.13, Ca3 +1.64 (with η = 0.83, so of unsure sign), Rh +2.41.", "At another element's site that isn't called unsure, a coarser mesh of k-points may change the gradient by up to a quarter, or by 0.04 × 10²¹ V/m² where it is small.", "The remaining notes are on the crystal's structure and ground state.", "In the search of magnetic orders, one start in a larger cell ended lower, in a structure of lower symmetry."]}, "run_times": {"this_property": ["r²SCAN single point with electric field gradients, 2 runs (11 atoms, spin-polarised): 77 s (216 k-points) and 2.6 min (480 k-points) on 16 vCPUs (AMD EPYC)."]}}